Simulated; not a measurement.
{"what": "The passage of one Cr atom through monolayer h-BN with no defect.", "series": ["Metals through monolayer h-BN with no defect (the metal changes)", "Cr through monolayer h-BN with no defect, under biaxial tension (the strain changes)", "Cr through openings in monolayer h-BN (the opening changes)", "Cr through sheets with no defect (the sheet changes)"], "method": "Plane-wave PAW DFT in our DFT code, with a smooth cutoff about 510 eV, Gaussian smearing of 0.01 eV, a dipole correction and a search for lower electronic states at each minimum and top. Structures, and every value that names no other method, are from r²SCAN+rVV10 on Γ alone, at its own lattice constant. The values of HSE06+rVV10, rev-vdW-DF2, RPBE are single points at those structures, and not their own minima or saddles. HSE06's rVV10 has our DFT code's own fitted damping. RPBE has no dispersion. The periodic cell is neutral, with one guest, and the sheet free-standing, with no substrate, metal film or field. Energies are static, with no zero-point or thermal terms, and with collinear spin and no spin–orbit coupling.", "search": "The learned potential PET-MAD-S 1.6 proposed the structures: it dropped the atom on up to ten spots of each face (or of one, where they're alike) and put it at 16 random places in the sheet, all within 2.3 Å of the cell's middle, and relaxed 8 ways through, of which 3 had their minima relaxed in DFT. The minima and tops given here were then relaxed in r²SCAN+rVV10, with every atom free and the cell fixed, the tops by a climbing elastic band. The atom was also dropped on any of the usual sites that those lacked in r²SCAN+rVV10 itself. The path is the lowest over all those hops, which may be joined through copies by symmetry. Hops that looked far lower than the highest weren't climbed. No path was tried on which the atom stays behind in place of one of the sheet's, so a lower route may exist.", "lab_check": "The barriers are unchecked, as we found no measured one for a metal's passage through a known opening. Against related measurements, mostly on supported sheets or bulk crystals, r²SCAN+rVV10 missed two of our marks. Taking a top under the free atom's energy plus 0.3 eV as passable, it gave 4 of 5 reported outcomes (3 of them inferred with DFT's help), but not the only one that was blocked, Au at bilayer silica. For K on graphene it gave a binding 46% (0.46 eV) stronger, and a height just over 7% lower, than those on graphite, against marks of 25% and 7%. It met our marks on 6 bond lengths in graphene's holes (1.2% off on average; 4 are EXAFS fits of N-doped carbon powders) and on adatoms' sites and magnetism (5 of 6 right, but not Co's site).", "known_errors": "The search can miss a lower path or minimum. A second one, with other random starts and twice the effort, moved 5 of 58 random cases' barriers by over 0.1 eV: one down by 0.4 eV (53%), and four up by 8 to 14%. Another learned potential led DFT to a barrier over 0.1 eV lower in 2 of 27 (by 4 to 5%), and to such a deeper minimum in 1 of 28 (by 7% of its binding). Cells about twice as large moved 10 barriers by 0.05 eV on average (1.5% of their mean, but 45% of the smallest), and their binding energies by up to 7%, though the cases that depend most on the k-mesh weren't among them. In 4 cases VASP, on the same structures, differed by up to 0.02 eV in the barrier (at most 8%) and up to 0.13 eV in the binding energy (29% of that one).", "definitions": "A minimum counts if the guest has pulled none of the sheet's atoms from its place, or else only where no other was found. A landing is the lowest such one that an atom dropped from that side relaxed into, which can lie within the sheet, or at which the proposed paths stopped at over 0.5 Å from the middle on that side, if the way from there has the same top. A barrier is the path's top over that landing, so it leaves out the energy to get away again afterwards. The binding energy is the free atom's and the empty sheet's, less that of the deepest minimum that counts, which needn't lie on the path. A height is over the sheet's middle plane, as that lies about the atom. The solid metal is antiferromagnetic bcc Cr.", "empty_sheet": {"cell": "B36N36", "unstrained_lattice_constant_A": 2.499, "faces_are_alike": true, "widest_straight_channel_radius_to_the_nuclei_A": 1.44, "buckling_A": 0.01, "cell_moment_muB": {"r²SCAN+rVV10": 0.0, "HSE06+rVV10": 0.0, "rev-vdW-DF2": 0.0, "RPBE": 0.0}, "highest_filled_and_lowest_empty_level_from_the_upper_vacuum_eV": {"r²SCAN+rVV10": [-6.04, -0.84], "HSE06+rVV10": [-6.58, -1.03]}}, "free_atom_moment_muB": {"r²SCAN+rVV10": 6.0, "HSE06+rVV10": 6.0, "rev-vdW-DF2": 6.0, "RPBE": 6.0}, "outcome": "In r²SCAN+rVV10 the cell's moment is 6 μB at the upper landing and 4 at the top, so the barrier assumes that the spin changes freely on the way.", "energies": {"barrier_from_above_eV": {"r²SCAN+rVV10": 6.04, "HSE06+rVV10": 6.55, "rev-vdW-DF2": 5.63, "RPBE": 5.64}, "binding_energy_eV": {"r²SCAN+rVV10": 0.26, "HSE06+rVV10": 0.19, "rev-vdW-DF2": 0.24, "RPBE": -0.13}, "top_over_the_free_atom_eV": {"r²SCAN+rVV10": 5.78, "HSE06+rVV10": 6.37, "rev-vdW-DF2": 5.39, "RPBE": 5.78}, "deepest_minimum_over_the_solid_metal_eV": {"r²SCAN+rVV10": 3.49}, "top_over_the_solid_metal_eV": {"r²SCAN+rVV10": 9.53}}, "agreement": {"barrier_from_above": "The 4 functionals span 0.92 eV (15% of r²SCAN+rVV10's value), and agree on the sign.", "binding_energy": "The 4 functionals span 0.39 eV (150% of r²SCAN+rVV10's value), and differ in sign.", "top_over_the_free_atom": "The 4 functionals span 0.98 eV (17% of r²SCAN+rVV10's value), and agree on the sign."}, "rates": {"about": "log₁₀ of the passages a second of an atom at the upper landing, by Arrhenius's law with an assumed, and not calculated, attempt frequency of 10¹³ per second. It leaves out getting away on the far side, and the atom's leaving by easier ways.", "at_100_C": {"r²SCAN+rVV10": -68.6, "HSE06+rVV10": -75.5, "rev-vdW-DF2": -63.0, "RPBE": -63.2, "spread_in_decades": 12.4}, "at_400_C": {"r²SCAN+rVV10": -32.2, "HSE06+rVV10": -36.0, "rev-vdW-DF2": -29.2, "RPBE": -29.2, "spread_in_decades": 6.9}}, "landing_from_above": {"height_A": 2.63, "nearest_neighbours_A": {"N": [2.62]}, "guest_hirshfeld_moment_muB": 5.64, "guest_bader_charge_e": 0.1, "largest_move_of_a_sheet_atom_A": 0.02, "cell_moment_muB": {"r²SCAN+rVV10": 6.0, "HSE06+rVV10": 6.0, "rev-vdW-DF2": 6.0, "RPBE": 6.0}, "highest_filled_and_lowest_empty_level_from_the_upper_vacuum_eV": {"r²SCAN+rVV10": [-3.71, -1.45], "HSE06+rVV10": [-4.09, -1.68]}}, "top_of_the_path": {"height_A": 0.38, "nearest_neighbours_A": {"N": [1.83, 1.85, 2.0], "B": [2.14, 2.34, 2.37]}, "guest_hirshfeld_moment_muB": 3.08, "guest_bader_charge_e": 1.29, "sheet_bonds_opened": ["B–N from 1.44 to 3.12 Å", "B–N from 1.44 to 3.66 Å"], "largest_move_of_a_sheet_atom_A": 2.31, "cell_moment_muB": {"r²SCAN+rVV10": 4.0, "HSE06+rVV10": 4.0, "rev-vdW-DF2": 4.0, "RPBE": 4.0}, "highest_filled_and_lowest_empty_level_from_the_upper_vacuum_eV": {"r²SCAN+rVV10": [-4.57, -2.72], "HSE06+rVV10": [-5.46, -2.48]}, "energy_of_bending_the_sheet_alone_eV": 12.14}, "path": {"about": "From above to below, in r²SCAN+rVV10. Energies count from the landing from above, and the images' include the smearing's entropy.", "steps": [{"minimum_eV": 0.0, "height_A": 2.63, "nearest_neighbours_A": {"N": [2.62]}}, {"hop": "climbed", "top_eV": 6.04, "images_height_A": [2.63, 2.54, 1.79, 0.38, -0.93, -1.13, -1.95, -2.67, -2.63], "images_eV": [0.0, 0.15, 5.23, 6.04, 5.37, 5.35, 2.83, 0.16, 0.0], "images_cell_moment_muB": [6.0, 6.0, 4.0, 4.0, 4.0, 2.0, 6.0, 6.0, 6.0]}, {"minimum_eV": 0.0, "height_A": -2.63, "nearest_neighbours_A": {"N": [2.62]}}], "higher_paths_tops_eV": [6.72]}, "structures": {"about": "Cartesian positions in Å, from r²SCAN+rVV10, of the guest and of 24 of the sheet's atoms about its way.", "cell": [[14.996, 0.0, 0.0], [-7.498, 12.987, 0.0], [0.0, 0.0, 14.0]], "empty": ["B 0.00 1.44 0.00", "N 1.25 0.72 0.00", "B -1.25 3.61 0.00", "N 0.00 2.89 0.00", "N -1.25 5.05 0.00", "B 2.50 -2.89 0.00", "B 1.25 -0.72 0.00", "N 2.50 -1.44 0.00", "B 2.50 1.44 0.00", "N 3.75 0.72 0.00", "B 1.25 3.61 0.00", "N 2.50 2.89 0.00", "N 1.25 5.05 0.00", "B 3.75 -0.72 0.00", "N -3.75 0.72 0.00", "B -2.50 -2.89 0.00", "B -3.75 -0.72 0.00", "N -2.50 -1.44 0.00", "B -2.50 1.44 0.00", "N -1.25 0.72 0.00", "N -2.50 2.89 0.00", "B 0.00 -2.89 0.00", "B -1.25 -0.72 0.00", "N 0.00 -1.44 0.00"], "landing_from_above": ["Cr -1.23 0.72 2.64", "B 0.01 1.45 0.01", "N 1.25 0.72 -0.01", "B -1.25 3.61 0.00", "N 0.00 2.89 -0.01", "N -1.25 5.05 0.00", "B 2.50 -2.89 0.00", "B 1.25 -0.72 -0.01", "N 2.50 -1.44 0.00", "B 2.50 1.44 0.00", "N 3.75 0.72 0.00", "B 1.25 3.61 0.00", "N 2.50 2.89 0.00", "N 1.25 5.05 0.00", "B 3.75 -0.72 0.00", "N -3.75 0.72 -0.01", "B -2.50 -2.89 0.00", "B -3.75 -0.72 0.00", "N -2.50 -1.44 -0.01", "B -2.51 1.45 0.00", "N -1.25 0.72 0.02", "N -2.50 2.89 -0.01", "B 0.00 -2.89 0.00", "B -1.25 -0.73 0.00", "N 0.00 -1.44 -0.01"], "top_of_the_path": ["Cr -0.26 1.59 -0.13", "B -0.17 2.16 -2.19", "N 1.33 0.68 0.11", "B -1.27 3.70 -0.52", "N 0.00 3.22 -1.25", "N -1.25 5.09 -0.27", "B 2.50 -2.90 0.24", "B 1.26 -0.73 0.31", "N 2.51 -1.46 0.22", "B 2.50 1.42 -0.19", "N 3.76 0.71 -0.12", "B 1.31 3.71 -0.69", "N 2.48 2.88 -0.49", "N 1.27 5.09 -0.35", "B 3.74 -0.73 0.05", "N -3.79 0.69 0.22", "B -2.51 -2.93 0.33", "B -3.77 -0.76 0.31", "N -2.54 -1.50 0.45", "B -2.54 1.36 0.35", "N -1.44 0.62 0.88", "N -2.40 2.83 -0.12", "B 0.00 -2.89 0.39", "B -1.30 -0.78 0.65", "N -0.01 -1.45 0.52"]}, "run_times": ["relaxation with r²SCAN+rVV10 in our DFT code (2 atoms): 4 s on 8 vCPUs (AMD EPYC).", "starting structures, relaxed by the learned potential PET-MAD-S 1.6 (72 atoms): 69 s on 4 vCPUs (AMD EPYC).", "r²SCAN+rVV10 relaxations in our DFT code, with searches for lower electronic states, 7 runs (72 to 73 atoms): 25 to 121 s each on 16 vCPUs (AMD EPYC).", "a search for resting places and paths, by the learned potential PET-MAD-S 1.6 (73 atoms): 641 s on 8 vCPUs (Intel Xeon).", "r²SCAN+rVV10 climbing elastic band in our DFT code, with a search for lower electronic states at its top, 3 runs (73 atoms): 1,069 to 1,380 s each on 16 vCPUs (AMD EPYC).", "single points in our DFT code, with searches for lower electronic states, by r²SCAN+rVV10, rev-vdW-DF2, RPBE, 4 runs (1 to 73 atoms): 37 to 141 s each on 16 vCPUs (AMD EPYC).", "HSE06+rVV10 single point in our DFT code, started from r²SCAN+rVV10's, with searches for lower electronic states, 3 runs (72 to 73 atoms): 20 to 28 s each on one H200.", "single points in our DFT code, with searches for lower electronic states, by r²SCAN+rVV10 (72 atoms): 134 s on 16 vCPUs (AMD EPYC).", "HSE06+rVV10 single point in our DFT code, started from r²SCAN+rVV10's, with searches for lower electronic states (1 atoms): 13 s on one H100.", "r²SCAN+rVV10 relaxation of the solid metal in our DFT code (2 atoms): 12 s on 8 vCPUs (AMD EPYC)."]}